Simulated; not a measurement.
{"formula": "Cm2SeF4", "space_group": "R-3m", "property": "magnetic ground state among collinear orders", "method": {"name": "r²SCAN", "program": "dft", "known_error": "On compounds of Ce, Yb and the actinides in our tests, it told rightly whether a magnet has a net moment or is an antiferromagnet in 29 of 41, and gave moments to 30 of 43 that have no magnetic order."}, "notes": ["The moments are spins alone, and a site's is that within a sphere whose radius is about 0.4 of its atom's shortest bond.", "The values with spin–orbit coupling rest on a further run, with no atom moved and the spins started along c. All the others leave it out.", "Nearly all the compounds of Cm from which the hull is built are copies of like elements' compounds, so a missing competing phase is likelier than usual.", "The gap of a halide in r²SCAN is typically 25 to 35% too narrow, by our tests.", "With spin–orbit coupling a gap in r²SCAN is usually too narrow, so it needn't be nearer the real one than the gap without."], "caution": "Some of these results are doubtful; see the notes after them.", "structure": {"cell": {"a": 4.089, "c": 22.729}, "sites": [["Cm", "6c", 0, 0, 0.2434], ["Se", "3a", 0, 0, 0], ["F", "6c", 0, 0, 0.1397], ["F", "6c", 0, 0, 0.4317]], "relaxed_in": "r²SCAN", "starting_structure": "a calculated one, made by putting other elements into a structure from the Materials Project or the Crystallography Open Database, with its cell estimated from like compounds, by learned potentials and a fit to DFT's volumes"}, "values": {"magnetic_order": "antiferromagnetic", "kind_of_order_is_decided_in_this_method": true, "net_moment_μB_per_formula_unit": 0.0, "site_moments_μB": {"Cm": [6.46, -6.46]}, "with_spin_orbit": {"sizes_of_spin_moments_μB": {"Cm": 6.29}}, "without_it_on_the_same_k_points": {"sizes_of_spin_moments_μB": {"Cm": 6.46}}, "list_of_orders": [{"order": "the ground state's order (spins opposed in none of the Cm–Cm pairs at 4.09 Å, none at 4.21 Å, all at 4.72 Å and all at 6.25 Å)", "energy_meV_per_magnetic_atom": -2.7}, {"order": "spins opposed in none of the Cm–Cm pairs at 4.09 Å, all at 4.21 Å, all at 4.72 Å and all at 6.25 Å", "energy_meV_per_magnetic_atom": -1.8}, {"order": "spins opposed in 2/3 of the Cm–Cm pairs at 4.09 Å, 1/3 at 4.21 Å, 1/3 at 4.72 Å and all at 6.25 Å", "energy_meV_per_magnetic_atom": -1.4}, {"order": "spins opposed in 2/3 of the Cm–Cm pairs at 4.09 Å, 1/3 at 4.21 Å, 2/3 at 4.72 Å and none at 6.25 Å", "energy_meV_per_magnetic_atom": -1.1}, {"order": "parallel spins", "energy_meV_per_magnetic_atom": 0}]}, "ground_state": {"method": "r²SCAN", "program": "dft", "energy_above_hull_meV_per_atom": 0}, "notes_on_the_results": {"notes": ["By their coarse meshes of k-points, the list's energies can be several meV off.", "Spins are parallel out to 4.21 Å, and opposed in all of the Cm–Cm pairs at 4.72 Å and in none at 5.87 Å. The spins form (001) layers 3.5 to 4.1 Å apart, two up and two down. The pairs that Se bridges at over 140° are Cm–Se–Cm at 6.25 Å (180°), all opposed.", "This is the lowest state found from eight collinear starts. The list's distances and energies, per Cm, are from rougher runs with fewer k-points, on the structure relaxed from parallel spins. With the full k-points, and relaxed only where that promised a gain, this state lies 2.7 meV per Cm below parallel spins. Relaxing this order promised next to no gain, so its structure is the one to which the parallel start relaxed. The list leaves out further states, from −1.0 up."]}}